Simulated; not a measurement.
{"formula": "YPd4Ge2", "space_group": "P4_2/mnm", "property": "Bader charges", "method": {"name": "r²SCAN, with Bader's analysis of the density", "program": "our DFT code", "known_error": "In our tests on over 100 crystals, our DFT code's and VASP's mean charges of an element differed by 0.01 e in the median, and by about 0.3 e at most, in perchlorates, where our DFT code's match a calculation with all the electrons."}, "notes": ["A Bader charge is not an oxidation state: in a salt it's usually smaller, and in an alloy it also counts how the atoms share the space.", "Our own script averages the atoms' charges, and gives any maximum of the density on a bond between two like atoms of a non-metal or metalloid to those atoms.", "Electrons between the atoms, as in an electride, count as an atom's unless the density has a maximum there."], "values": {"mean_charges_e": {"Y": 1.8, "Pd": -0.46, "Ge": 0.02}, "mean_basin_volumes_Å3": {"Y": 15.5, "Pd": 18.0, "Ge": 15.9}}, "structure": {"cell": {"a": 7.875, "c": 3.843}, "sites": [["Y", "2a", 0, 0, 0], ["Pd", "8i", 0.1732, 0.5776, 0], ["Ge", "4f", 0.2768, 0.2768, 0]], "relaxed_in": "r²SCAN", "starting_structure": "a calculated one from the Alexandria database"}, "ground_state": {"method": "r²SCAN", "program": "our DFT code", "energy_above_hull_meV_per_atom": 20, "magnetic_order": "none"}, "run_times": {"this_property": ["Our DFT code, r²SCAN single point with Bader charges (14 atoms, 400 k-points): 45 s on 4 vCPUs (AMD EPYC)."]}}